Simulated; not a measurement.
{"formula": "LiGaO2", "space_group": "Pna2_1", "property": "relaxed structure and ground state", "method": {"name": "AM05", "program": "VASP 6.6.1", "in_general": "The crystal is relaxed with density functional theory in VASP, a plane-wave PAW code, using AM05, a GGA functional, with spin. DFT starts from a learned potential's guess (PET-MAD or PET-OMat) where that lies near the starting structure, and from the starting structure too where the guess goes far. A few collinear magnetic orders are tried wherever a moment survives, and the relaxation keeps the starting symmetry unless such an order lowers it. All this is at 0 K, for perfectly ordered crystals, without zero-point energy, spin–orbit coupling, a Hubbard U or long-range dispersion forces. VASP gives the energies, forces and stresses, and our own optimiser moves the atoms and the cell, with the stress corrected for the finite cutoff."}, "values": {"volume_Å3_per_atom": 10.93, "density_g_per_cm3": 4.13, "band_gap_eV": 3.36, "least_direct_gap_eV": 3.36, "magnetic_order": "none"}, "structure": {"cell": {"a": 5.417, "b": 6.402, "c": 5.042}, "sites": [["Li", "4a", 0.0824, 0.1244, 0], ["Ga", "4a", 0.0811, 0.6261, -0.0042], ["O", "4a", 0.069, 0.613, 0.6268], ["O", "4a", 0.0924, 0.138, 0.6048]], "relaxed_in": "AM05", "starting_structure": "a measured one from the Crystallography Open Database", "before_relaxation": {"space_group": "Pna2_1", "cell": {"a": 5.395, "b": 6.367, "c": 5.005}, "sites": [["Li", "4a", 0.082, 0.128, 0], ["Ga", "4a", 0.0823, 0.6263, 0.01], ["O", "4a", 0.0682, 0.6117, 0.6405], ["O", "4a", 0.0931, 0.1376, 0.6163]]}}, "measured": ["Measured at an unlisted temperature: a = 5.395 Å, b = 6.367 Å and c = 5.005 Å (Inorganic Materials (USSR) 37, 281, 2001; COD 1526802). The relaxed volume is 1.7% larger. In the measured cell, the relaxed fractional coordinates put every atom within 0.06 Å of its measured place."], "notes_on_the_results": {"notes": ["Relaxed LiGaO₂: space group Pna2_1, 16 atoms in the primitive cell, 10.93 Å³ per atom, 4.13 g/cm³", "Neighbours: Li has 4 O (1 at 1.98, 1 at 1.99 and 2 at 2.00 Å) [LiO₄ tetrahedron, angles 107 to 116°]. Ga has 4 O (1 at 1.85 and 3 at 1.86 Å) [GaO₄ tetrahedron]. O1 has 2 Ga at 1.86 Å and 2 Li at 1.98 and 1.99 Å. O2 has 2 Ga at 1.85 and 1.86 Å and 2 Li at 2.00 Å. The shortest Li–Ga distance is 3.09 Å, Li–Li 3.11 Å and Ga–Ga 3.12 Å.", "Elemental O couldn't be calculated in AM05, so there is no formation energy.", "Magnetism: no moments survive from a start with parallel spins.", "Band gap (AM05): 3.36 eV, direct, at Γ."]}, "run_times": {"this_calculation": ["VASP, AM05 single point, 2 runs (16 atoms): 36 s (36 k-points, spin-polarised, light settings) and 39 s (120 k-points) on 32 vCPUs (AMD EPYC).", "The learned potential PET-OMat, finite-difference Hessian to precondition DFT's relaxation (16 atoms): 9 s on 4 vCPUs (AMD EPYC).", "VASP, AM05 relaxation (16 atoms, 36 k-points, 3 steps): 51 s on 32 vCPUs (AMD EPYC).", "VASP, AM05 single point with band energies (16 atoms, 54 k-points, bands at 97 k-points): 62 s on 32 vCPUs (AMD EPYC).", "Together these used 1.7 vCPU-hours."]}}